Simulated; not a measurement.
{"formula": "Cu2CdGeTe3S", "space_group": "Cm", "property": "point defect", "of": {"defect": "Ge vacancy"}, "method": {"name": "r²SCAN+rVV10 supercell at one k-point, searched from several starting structures in PBEsol, corrected for its size, and set against HSE06's band edges", "program": "VASP 6.6.1, with our DFT code for the band edges and the permittivity, and pydefect 0.10.1 for the correction", "known_error": "This sort of defect wasn't checked systematically, but donors' levels deeper than 0.1 eV were 0.4 eV from measured ones on average, and anion vacancies' 0.6 eV; formation energies were 0.5 eV off for Schottky and Frenkel pairs, nearly all in halides, and a like calculation of neutral oxygen vacancies was 0.8 eV off."}, "notes": ["The remaining notes are on the crystal's structure and ground state.", "The ground state's two gaps alone don't show whether spin–orbit coupling has inverted the bands.", "r²SCAN+rVV10 puts Cu's and Ag's filled d levels too high, so such a compound's gap is typically 0.6 to 1.1 eV too narrow, and can close."], "caution": "Some of these results are doubtful; see the notes after them.", "values": {"host_band_gap_eV": 0.76, "stable_charges": null, "transition_levels": [{"charges": "-1/-2", "above_valence_band_eV": null, "below_conduction_band_eV": null}, {"charges": "-2/-3", "above_valence_band_eV": 0.62, "below_conduction_band_eV": 0.14}], "formation_energy_with_fermi_level_at_valence_band_top_eV": {"+2": 1.94, "-1": null, "-2": 3.22, "-3": 3.84, "-4": 5.23}, "formation_energy_with_fermi_level_in_mid_gap_eV": 2.47, "growth_for_these_energies": {"favours_the_defect": "most", "chemical_potentials_from_elements_at_0_K_eV": {"Ge": -0.14}, "in_equilibrium_with": ["the phases into which the crystal would decompose, in its place", "elemental Te", "solid GeTe from Alexandria"]}, "opposite_growth": {"chemical_potentials_from_elements_at_0_K_eV": {"Ge": 0.0}, "in_equilibrium_with": ["the phases into which the crystal would decompose, in its place", "elemental Ge"], "adds_to_formation_energy_eV": 0.14}, "unpaired_electrons": {"-2": 2, "-3": 1}}, "structure": {"cell": {"a": 8.445, "b": 8.477, "c": 7.086, "beta": 125.56}, "sites": [["Cu", "4b", 0, 0.2242, 0], ["Cd", "2a", 0.4713, 0, 0.4572], ["Ge", "2a", 0.0076, 0, 0.4664], ["Te", "2a", 0.6253, 0, 0.1921], ["Te", "4b", 0.1309, 0.2377, 0.7524], ["S", "2a", 0.0962, 0, 0.2144]], "relaxed_in": "r²SCAN+rVV10", "starting_structure": "a calculated one from the Open Quantum Materials Database"}, "ground_state": {"method": "r²SCAN+rVV10", "program": "our DFT code", "energy_above_hull_meV_per_atom": 34, "magnetic_order": "none"}, "notes_on_the_results": {"notes": ["Charges from +2 to −4 were calculated, in a supercell of 48 atoms whose images lie 11.0 Å apart. There, at one mean-value k-point, away from Γ, VASP relaxed 41 defect structures with PBEsol, and then, with r²SCAN+rVV10, the best at each charge that the defect held. A relaxation stops, often at its first step in the second functional, once it is predicted to gain under 4 meV more in the first or 8 meV in the second, and that gain is counted. One that runs out of steps may have up to 50 meV left. The size correction (after Kumagai and Oba) uses a static permittivity of 12.4 to 13.9 by axis, from our DFT code's perturbation theory with r²SCAN. That functional gives this crystal a direct gap of only 0.28 eV, so the permittivity is a rough one, from a coarse k-mesh that avoids the points of high symmetry.", "Aligned by the mean electrostatic potential, HSE06's valence-band top lies 0.43 eV below r²SCAN+rVV10's, and its conduction-band bottom 0.12 eV above r²SCAN+rVV10's, whose gap is 0.21 eV with the supercell's settings. These values leave out spin–orbit coupling, which narrows the ground state's gap by 0.08 eV. Unless it is said below, a deep level stays put while those edges move, so its depth changes by that edge's shift.", "The level (−1/−2) isn't given: a further hole may well be held like the one before it, but this method can't show how deeply. At a charge of −2 the hole has a wide orbital made of the band's own states, so that hole's energy is counted from the valence-band top, and moves with it from r²SCAN to HSE06.", "At a charge of −3, with one unpaired electron and 38% of the atoms' spin on two Te, its nearest S (at first 2.30 Å away) moves about 0.1 Å inwards, and its 3 nearest Te (at first 2.61 Å away) move about 0.25 Å inwards. At a charge of −2, with two unpaired electrons and 38% of the atoms' spin on three Te, its nearest S (at first 2.30 Å away) moves about 0.15 Å inwards, and its 3 nearest Te (at first 2.61 Å away) move about 0.2 Å inwards. At a charge of +2, one Te atom nearby moves 2.4 Å, into the empty site, and then has 1 S at 2.51 Å and 2 Te at 2.83 Å.", "At a charge of 0 it or the atoms near it can rearrange, but the best such structure that was found misses being stable by 0.16 eV where it comes nearest: one Te atom nearby moves 1.1 Å towards the site, and then has 1 Cu at 2.53 Å, 1 Cd at 2.88 Å and 1 Te at 3.03 Å.", "These energies put the crystal 34 meV per atom above its competing phases of other formulas, so it is taken as level with them, which narrows the chemical potentials' range or fixes them.", "The following capture's numbers are only for information, and aren't settled, since the energy of one of its two charges isn't. At a charge of +1 the defect can capture a hole from the valence-band top, which frees 0.41 eV. The atoms then move, by 4.7 amu^½ Å in mass-weighted distance, and give 0.13 eV to phonons, so the emission peaks at 0.28 eV. By the forces that set off that motion, the phonons' mean energy is 14 meV, and so the Huang–Rhys factor is 9.1. That makes the band 0.10 eV wide at half its height in the cold, and 0.19 eV at 300 K. The two states' parabolas cross 0.16 eV up, which is the classical barrier to capture without light. Any error in HSE06's gap passes into these energies. This capture is at the level (+2/+1), 0.41 eV above the valence-band top and 0.35 eV below the conduction-band bottom. That isn't among the levels above, since the state at a charge of +1 misses being stable by 0.09 eV where it comes nearest. In that state, with one unpaired electron and 55% of the atoms' spin on one S and two Te, one Te atom nearby moves 2.7 Å, into the empty site, and then has 1 S at 2.64 Å and 2 Te at 2.84 Å.", "At a charge of −2 or above, the vacancy's holes can bond the anions around it in many ways. So further starting structures brought those anions together, or moved one towards the empty site. The most promising new structures, if any, were also relaxed in r²SCAN+rVV10, and count where it finds them clearly lower. A still lower one isn't ruled out. That near the conduction-band bottom, and at so high a charge, (−2/−3) may not lie in the gap at all, given the error of the correction for the cell's size.", "These further numbers aren't settled. By r²SCAN+rVV10's own states, at +2, +1, 0, −1, −2, −3 and −4, (−1/−2) lies 0.14 eV inside the valence band, and (+2/−2) lies 0.32 eV above the valence-band top. A carrier in a wide orbital is counted from its band edge there, and moves with it from r²SCAN to HSE06. The energy of so spread a hole depends on the cell. At its one k-point, the perfect crystal's highest filled level lies 0.20 eV below the valence-band top.", "The closed shell at a charge of −4 didn't come out stable, but may be, since in r²SCAN the size correction and the valence-band top's move to HSE06's come to over two thirds of its level's height. Whether a charge more positive than −1 is stable isn't known, since that turns on an energy that this method can't give.", "These numbers aren't settled, and are only for information. The charges that came out stable are +2, −2 and −3. With the Fermi level at the valence-band top, the formation energy came out at 2.34 eV at a charge of +1, 2.74 eV at 0 and 3.11 eV or less at −1. A bound isn't a run's energy, but that of the next charge with a weakly bound carrier added. Counted from the valence-band top, the runs put the level (+2/−2) at 0.32 eV.", "The size correction reaches 2.6 eV, so the energy at a charge of −3 and −4 is less sure. Each charge's spin was chosen at a k-point that splits degenerate levels, and in PBEsol unless another came close there, so a higher one may be the true one. At a charge of +2 it has in effect become Te on Ge's site beside a vacancy of Te. No barrier to that change was calculated, so a plain vacancy may persist, with other levels. Only the nearest neighbours are listed, so longer bonds may be left out."]}, "run_times": {"this_property": ["Our DFT code, r²SCAN single point, 2 runs (8 atoms): 8 s (48 k-points) and 20 s (200 k-points) on 4 vCPUs (AMD EPYC).", "Our DFT code, r²SCAN single point with band energies (8 atoms, 120 k-points, bands at 172 k-points): 15 s on 16 vCPUs (AMD EPYC).", "Our DFT code, r²SCAN single point with band energies, 2 runs (8 atoms): 13 s (120 k-points, bands at 10 k-points) and 16 s (100 k-points, bands at 4 k-points) on 4 vCPUs.", "Our DFT code, HSE06 single point with band energies, 2 runs (8 atoms, 75 k-points): 62 s (bands at 3 k-points) and 2.4 min (bands at 5 k-points) on 16 vCPUs.", "Our DFT code, HSE06 single point (8 atoms, 75 k-points): 70 s on 16 vCPUs (AMD EPYC).", "Our DFT code, r²SCAN DFPT permittivity and Born charges with their ground state (8 atoms, 45 k-points): 10 min on 4 vCPUs (Intel Xeon 6975P-C).", "Our DFT code, r²SCAN DFPT Γ-point phonons with their ground state (8 atoms, 45 k-points): 47 min on 4 vCPUs (Intel Xeon 6975P-C).", "pydefect, finite-size charge corrections, 37 runs: 2 to 3 s each on 4 vCPUs (AMD EPYC), summing to 87 s.", "Its runs, timed or not, include those on the perfect crystal, and any on an element, but not those behind its hull of competing phases."]}}